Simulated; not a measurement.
{"formula": "Tl2SrUS4", "space_group": "P2/m", "property": "orbital make-up of the electronic states", "method": {"name": "r²SCAN+rVV10, with Löwdin's projections of the states", "program": "our DFT code", "known_error": "In our tests on 61 crystals, our DFT code and VASP agreed within 0.05 eV on a centre and 1 point on a share nine times in ten, but another choice of orbitals often changes a share by 10 to 60% of itself, and typically moves a centre by 0.1 eV, or by 0.3 for an early metal's d and 0.7 for a metal's p."}, "notes": ["Our DFT code projects the states on free atoms' orbitals, made orthogonal by Löwdin's method, and our own script averages over energy, so counts and shares are approximate.", "A shell's centre is the mean energy of the middle 80% of its filled states, over all its element's atoms, and its marks are the means around their 10% and 90% points. Its count includes its share of the bonds, so a formally empty shell has one too.", "Energies are from the valence-band top, and states are counted down to −12 eV, or −17 for Tl 6s, Tl 6p, U 6d and S 3p. A shell may have gaps between its marks, so its centre is a mean and needn't be a level. Weight in a distant band can pull a mark far out, and the centre too.", "In reality the 5f states of U are much changed by spin–orbit coupling and by correlation, which are left out, so their figures are only a rough guide.", "The shares of the highest filled and the lowest empty state are means over any states that are degenerate with them. Those within 0.3 eV can differ, since a flatter band nearby can outweigh that state.", "The rest of the states lies in shells that aren't named, such as most elements' outer s, or in no orbital, as between the atoms. Most metals' empty p shells aren't projected on, so their neighbours' counts and shares take in part of that weight.", "The empty d shell of Sr is projected on for the shares, and not for the counts.", "The d shells of Sr and U are wide enough to take in part of the neighbours' states, so their weight in the filled states can be too high.", "These states are calculated without spin–orbit coupling, which would split Tl 6p.", "The remaining notes are on the crystal's structure and ground state.", "A partly filled 5f shell has several states in r²SCAN, and a calculation can end in one that is up to 0.1 eV per atom above the lowest, with another gap and another ranking of the magnetic orders.", "The ground state's moments on uranium are the spins alone, without the orbital moments that spin–orbit coupling brings. The real moments on uranium, and their order, may be quite different, or they may vanish.", "r²SCAN puts the filled 5f levels of uranium too high and the empty ones too low, so the real gap may be much wider than r²SCAN's.", "The ground state's two gaps alone don't show whether spin–orbit coupling has inverted the bands.", "With spin–orbit coupling a gap in r²SCAN+rVV10 is usually too narrow, unless the bands are inverted, so it needn't be nearer the real one than the gap without.", "r²SCAN+rVV10 can choose the wrong magnetic order, or give one to a crystal that really has none."], "values": {"filled_shells": {"Tl 6s": {"electrons_per_atom": 1.9, "centre_eV": -4.99, "lower_mark_eV": -6.4, "upper_mark_eV": -1.5}, "Tl 6p": {"electrons_per_atom": 0.9, "centre_eV": null, "lower_mark_eV": null, "upper_mark_eV": -2.3}, "U 6d": {"electrons_per_atom": 2.3, "centre_eV": null, "lower_mark_eV": null, "upper_mark_eV": -2.1}, "U 5f": {"electrons_per_atom": 2.9, "centre_eV": -0.94, "lower_mark_eV": -2.7, "upper_mark_eV": -0.2}, "S 3p": {"electrons_per_atom": 4.7, "centre_eV": -2.81, "lower_mark_eV": -4.4, "upper_mark_eV": -1.8}}, "shares_within_0.3_eV_of_the_valence_band_top_percent": {"U 5f": 84, "S 3p": 9, "U 6d": 3, "Tl 6p": 1, "Sr 4d": 1, "the rest": 1}, "shares_within_0.3_eV_of_the_conduction_band_bottom_percent": {"U 5f": 76, "S 3p": 9, "Tl 6p": 6, "Sr 4d": 5, "Tl 6s": 1, "U 6d": 1, "the rest": 3}, "shares_of_the_highest_filled_state_percent": {"U 5f": 85, "S 3p": 14, "the rest": 1}, "shares_of_the_lowest_empty_state_percent": {"U 5f": 76, "Sr 4d": 10, "Tl 6p": 6, "S 3p": 5, "U 6d": 1, "the rest": 3}}, "structure": {"cell": {"a": 7.208, "b": 4.17, "c": 7.752, "beta": 108.03}, "sites": [["Tl", "1a", 0, 0, 0], ["Tl", "1e", 0.5, 0.5, 0], ["Sr", "1f", 0, 0.5, 0.5], ["U", "1g", 0.5, 0, 0.5], ["S", "2m", 0.265, 0, 0.706], ["S", "2n", 0.2853, 0.5, 0.2967]], "relaxed_in": "r²SCAN+rVV10", "starting_structure": "a calculated one from the Alexandria database"}, "ground_state": {"method": "r²SCAN+rVV10", "program": "our DFT code", "energy_above_hull_meV_per_atom": 33, "magnetic_order": "antiferromagnetic"}, "notes_on_the_results": {"notes": ["Part of Tl 6p lies far down, among the s bands, which pull its lower mark down to −12.5 eV, and can pull its centre too, which comes out at −4.77 eV, so neither is given as a value.", "Part of U 6d lies far down, among the s bands, which pull its lower mark down to −12.8 eV, and can pull its centre too, which comes out at −4.86 eV, so neither is given as a value."]}, "run_times": {"this_property": ["Our DFT code, r²SCAN+rVV10 single point with density of states, 2 runs (16 atoms, 84 k-points, 416-point k-mesh for the density of states, spin-polarised): 3.1 to 4.0 min each on 16 vCPUs (Intel Xeon).", "Of these, the runs added for the analysis of the shells (methods run: r²SCAN+rVV10) used 65 vCPU-minutes.", "Of these, the runs added for the analysis of the band edges (methods run: r²SCAN+rVV10) used 50 vCPU-minutes.", "A calculation may also rest on runs that weren't added for it."]}}